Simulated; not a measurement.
{"formula": "Cs3CuCd2Cl9", "space_group": "C2/m", "property": "electric field gradients and quadrupole couplings", "method": {"name": "r²SCAN+U+rVV10 (U = 3 eV on Cu)", "program": "dft", "known_error": "In our tests on 74 crystals, none a known magnet or with a U, 83 quadrupole couplings lay typically 10% from the measured ones, but small ones can be far off, and in four salts with nearly degenerate d orbitals Fe's Mössbauer splittings were mostly 1.6 to 3 times too large."}, "notes": ["The gradients are for atoms at rest. Vzz is the tensor's principal value of largest size. A coupling is the size of eQVzz/h, for the isotope's tabulated quadrupole moment Q (Stone, IAEA, INDC(NDS)-0833, 2021). A site's number counts its element's sites in the structure's order.", "The gradients are those of the magnetic state, whose order, uneven filling of the orbitals or slight distortion can give a site a gradient or an asymmetry that the structure's symmetry forbids. Where it makes a site's atoms differ, the largest is given. An NQR line leaves out the hyperfine field of that order, which would split it.", "The remaining notes are on the crystal's structure and ground state.", "In our tests on five chlorides and bromides, the gap in r²SCAN with a U was up to 1.5 eV too narrow.", "r²SCAN+U+rVV10 can choose the wrong magnetic order, or give one to a crystal that really has none.", "With a U, an order of the d orbitals can distort a crystal far more than it really does."], "caution": "The crystal's structure or ground state is in some doubt; see the notes after the results.", "structure": {"cell": {"a": 12.723, "b": 7.172, "c": 8.896, "beta": 91.74}, "sites": [["Cs", "2a", 0, 0, 0], ["Cs", "4i", 0.33, 0, 0.6676], ["Cu", "2c", 0, 0, 0.5], ["Cd", "4i", 0.3368, 0, 0.1749], ["Cl", "2b", 0, 0.5, 0], ["Cl", "4e", 0.25, 0.25, 0], ["Cl", "4i", 0.1786, 0, 0.3383], ["Cl", "8j", 0.0711, 0.2316, 0.658]], "relaxed_in": "r²SCAN+U+rVV10 (U = 3 eV on Cu)", "starting_structure": "a calculated one from the Alexandria database"}, "values": {"sites": {"Cs1": {"Vzz_1e21_V_per_m2": -0.78, "asymmetry": 0.46, "isotope": "133Cs", "quadrupole_coupling_size_MHz": 0.064, "highest_NQR_line_MHz": 0.013}, "Cs2": {"Vzz_1e21_V_per_m2": 1.61, "asymmetry": 0.21, "isotope": "133Cs", "quadrupole_coupling_size_MHz": 0.133, "highest_NQR_line_MHz": 0.028}, "Cu": {"Vzz_1e21_V_per_m2": -17.6, "asymmetry": 0.01, "Vzz_axis": "at 90° to its shortest bond (to Cl)", "isotope": "63Cu", "quadrupole_coupling_size_MHz": 93.4, "highest_NQR_line_MHz": 46.7}, "Cd": {"Vzz_1e21_V_per_m2": -4.71, "asymmetry": 0.08}, "Cl1": {"Vzz_1e21_V_per_m2": 13.7, "asymmetry": 0.02, "isotope": "35Cl", "quadrupole_coupling_size_MHz": 27.0, "highest_NQR_line_MHz": 13.5}, "Cl2": {"Vzz_1e21_V_per_m2": 12.7, "asymmetry": 0.01, "isotope": "35Cl", "quadrupole_coupling_size_MHz": 25.1, "highest_NQR_line_MHz": 12.6}, "Cl3": {"Vzz_1e21_V_per_m2": 11.8, "asymmetry": 0.01, "isotope": "35Cl", "quadrupole_coupling_size_MHz": 23.2, "highest_NQR_line_MHz": 11.6}, "Cl4": {"Vzz_1e21_V_per_m2": 17.4, "asymmetry": 0.06, "isotope": "35Cl", "quadrupole_coupling_size_MHz": 34.4, "highest_NQR_line_MHz": 17.2}}}, "ground_state": {"method": "r²SCAN+U+rVV10", "program": "dft", "energy_above_hull_meV_per_atom": 19, "magnetic_order": "antiferromagnetic"}, "notes_on_the_results": {"notes": ["By Löwdin's projections, Cu's d orbitals hold 9.41 electrons, and dxy + dx²−y² − (dxz + dyz)/2 − dz² is −0.54, with z along the axis of Vzz. These counts move charge from anions to cations, so they compare only between sites with like neighbours, and to about 0.03 electron. A positive imbalance makes Vzz more positive, but uneven p orbitals, which aren't counted, often outweigh it.", "The remaining notes are on the crystal's structure and ground state.", "The crystal's relaxation began in space group P-3m1 with 15 atoms in the primitive cell, and didn't keep that symmetry.", "The electrons with a U may settle in several states, and this is the lowest that a search found in this cell."]}, "run_times": {"this_property": ["r²SCAN+U+rVV10 single point with electric field gradients (30 atoms, 72 k-points, spin-polarised): 85 s on 16 vCPUs (Intel Xeon).", "r²SCAN+U+rVV10 single point (30 atoms, 72 k-points, spin-polarised): 3.4 min on 16 vCPUs (Intel Xeon).", "Together these used 77 vCPU-minutes."]}}